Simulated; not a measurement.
{"formula": "Sc5TiCu4", "space_group": "P4/mmm", "property": "relaxed structure and formation energy", "method": {"name": "r²SCAN", "program": "dft", "known_error": "On alloys and other crystals with few anions or none in our tests, it missed measured formation enthalpies by 0.05 eV per atom and volumes by 1.5% on average. Its competing phases and elements may have used any of our builds. Put on one zero, their energies agreed within 0.13 meV per atom in nine of ten, but about one magnetic run in fifty ended in another state."}, "notes": ["A learned potential took the relaxation's first steps, and DFT finished it. No distortion of lower symmetry was looked for, except any that an order of spins or orbitals brings, so the crystal may be unstable against one.", "The hull is built from a list of measured and predicted phases of these elements, in the same method. Most of those were relaxed by a learned potential and then loosely by DFT, which in a few left the potential's cell as it was.", "In our tests the cohesive energies of 22 transition metals missed by 0.4 eV per atom on average, and a compound carries its elements' errors in proportion.", "The states at the Fermi level are averaged over about 0.1 eV.", "A label such as Sc1 counts that element's sites, in the structure's order.", "The formation energy is relative to hcp Sc (ferromagnetic in r²SCAN, unlike the real metal; the moments lower that metal by about 40 meV per Sc atom), ω-Ti (lower in r²SCAN than its usual form) and fcc Cu.", "Our list of phases has no other structure of this formula, so none was compared.", "r²SCAN can give a metal moments that are too large, or that the real one lacks, and can choose the wrong order."], "values": {"formation_energy_eV_per_atom": -0.186, "energy_above_hull_meV_per_atom": 37, "cohesive_energy_eV_per_atom": 4.23, "band_gap_eV": 0.0, "states_at_fermi_level_per_eV_per_atom": 0.73, "unenhanced_sommerfeld_coefficient_mJ_per_K2_per_mol_of_atoms": 1.73, "density_g_per_cm3": 4.91, "volume_Å3_per_atom": 17.83, "magnetic_order": "antiferromagnetic", "kind_of_order_is_decided_in_this_method": true, "net_moment_μB_per_formula_unit": 0.0, "dimensions_of_bonding": 3, "is_polar": false, "nearest_neighbours_Å": {"Sc–Cu": 2.79, "Sc–Ti": 3.08}, "neighbours": {"Sc1": "8 Cu at 2.79 Å and 6 Sc (4 at 3.22 and 2 at 3.26 Å)", "Sc2": "8 Cu (4 at 2.80 and 4 at 2.81 Å) and 6 Sc (4 at 3.22, 1 at 3.26 and 1 at 3.29 Å)", "Sc3": "4 Cu at 2.81 Å, 4 Ti at 3.08 Å and 5 Sc (4 at 3.22 and 1 at 3.29 Å)", "Ti": "8 Sc at 3.08 Å and 4 Ti at 3.22 Å [cuboctahedron]", "Cu1": "8 Sc (4 at 2.79 and 4 at 2.81 Å) and 6 Cu (4 at 3.22, 1 at 3.24 and 1 at 3.28 Å)", "Cu2": "8 Sc (4 at 2.80 and 4 at 2.81 Å) and 5 Cu (4 at 3.22 and 1 at 3.28 Å)"}, "shortest_distances_of_other_pairs_Å": {"Ti–Cu": 3.72}, "lowest_mixture_of_other_formulas": [{"formula": "ScCu", "space_group": "Pm-3m", "share_of_atoms": 0.6, "formation_energy_eV_per_atom": -0.27, "structure_is_from": "the Materials Project"}, {"formula": "Sc2Cu", "space_group": "Pnma", "share_of_atoms": 0.3, "formation_energy_eV_per_atom": -0.205, "structure_is_by_analogy": true}, {"formula": "Ti", "share_of_atoms": 0.1}], "energy_above_that_mixture_meV_per_atom": 37}, "structure": {"cell": {"a": 3.215, "c": 17.253}, "sites": [["Sc", "1a", 0, 0, 0], ["Sc", "2g", 0, 0, 0.1892], ["Sc", "2g", 0, 0, 0.3797], ["Ti", "1d", 0.5, 0.5, 0.5], ["Cu", "2h", 0.5, 0.5, 0.0938], ["Cu", "2h", 0.5, 0.5, 0.2842]], "relaxed_in": "r²SCAN", "before_relaxation": {"source": "a calculated one from the Alexandria database", "space_group": "P4/mmm", "cell": {"a": 3.218, "c": 17.355}, "sites": [["Sc", "1a", 0, 0, 0], ["Sc", "2g", 0, 0, 0.191], ["Sc", "2g", 0, 0, 0.3825], ["Ti", "1d", 0.5, 0.5, 0.5], ["Cu", "2h", 0.5, 0.5, 0.0946], ["Cu", "2h", 0.5, 0.5, 0.2858]]}}, "run_times": {"relaxation_and_ground_state": ["The learned potential PET-MAD, first guess at the structure, which DFT may not use (10 atoms): 15 s on 4 vCPUs (AMD EPYC).", "r²SCAN single point, 13 runs (10 atoms): from 11 s (196 k-points, light settings) to 31 s (512 k-points) on 4 vCPUs (AMD EPYC), summing to 4.5 min.", "r²SCAN single point, 5 runs (20 atoms, spin-polarised): from 14 s (98 k-points, light settings) to 36 s (256 k-points) on 16 vCPUs (AMD EPYC), summing to 1.9 min.", "r²SCAN relaxation, 3 runs: from 10 s (10 atoms, 256 k-points, 6 steps) to 31 s (20 atoms, 128 k-points, spin-polarised, 4 steps) on 16 vCPUs (AMD EPYC), summing to 53 s.", "r²SCAN single point with band energies (20 atoms, 256 k-points, bands at 85 k-points, spin-polarised): 51 s on 16 vCPUs (AMD EPYC).", "Together these used 77 vCPU-minutes."]}}